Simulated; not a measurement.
{"material": "Rh(111) on Si-ended CoSi(111) (FeSi structure)", "family": "metal films on ceramics with which they would react", "design": {"metal": "Rh(111)", "substrate": "CoSi(111):Si"}, "interface": "Rh(111) on Si-ended CoSi(111) (FeSi structure)", "metal_structure": "fcc", "model": "A clean film on a clean face, at 0 K. It is strained to a common cell with at least six of its atoms to a layer, and never to a smaller one or a multiple of that, even where the two lattices match, so it usually meets the face at many different sites. The work of adhesion is the work to part them, or twice the metal's surface energy if that is less. The contact angle follows from it by the Young–Dupré equation.", "method": "r²SCAN+rVV10 with PAW at 450 eV, in the DFT code. The learned potential PET-MAD searched for the face's reconstruction and the film's placing, and DFT relaxed the lowest that it found, with the ceramic's lower half held and the film's outer layers rigid. There is no dipole correction. Each material's crystal and surface energy, and an insulator's band edges, were calculated once beforehand, and aren't among this design's timed runs.", "check_against_measurements": {"summary": "This method failed its check. On 45 pairs that would react, changes in the work of adhesion were 1.3 J/m² from those of liquid drops, mostly read at second hand, where 0.45 was allowed and predicting none gives 0.94. Under half of the large changes had the right sign. The drops' works were divided by 0.78, for temperature. A real drop lies on the products of its reaction, while this film lies on the unreacted crystal. The angle was not scored, and the height and any barrier are unchecked.", "properties": {}}, "warnings": ["This face's ending names its highest atoms, or an ionic crystal's highest cation, which needn't make up its whole outer plane."], "caution": "Some of these results are doubtful; see the notes after them.", "work_of_adhesion_J_per_m2": 4.41, "work_to_part_J_per_m2": 4.41, "work_to_part_before_sides_relax_J_per_m2": 5.38, "work_to_part_by_PET_MAD_J_per_m2": 3.72, "given_back_as_sides_relax_J_per_m2": {"film": 0.81, "ceramic": 0.15}, "contact_angle_degrees": 49, "metal_surface_energy_J_per_m2": 2.67, "ceramic_surface_energy_mean_of_both_faces_J_per_m2": 2.83, "first_layer_above_highest_ceramic_atom_angstrom": 1.39, "first_layer_to_nearest_ceramic_atom": {"Rh–Co": {"least_angstrom": 2.45, "mean_angstrom": 2.59, "film_atoms": 16, "film_atoms_near_the_least": 16, "near_means_within_angstrom": 0.35}, "Rh–Si": {"least_angstrom": 2.19, "mean_angstrom": 2.58, "film_atoms": 16, "film_atoms_near_the_least": 10, "near_means_within_angstrom": 0.35}}, "in_the_top_angstrom_of_a_cell_of_the_bare_face": "1 Si and 3 Co", "area_angstrom2": 99.5, "film_principal_strains": [0.0003, 0.0003], "angle_as_laid_between_film_shortest_in_plane_bond_and_face_shortest_repeat_degrees": 30.0, "k_mesh": [3, 3, 1], "crystals": ["CoSi is indexed in P213, with a = 4.376 Å, as DFT relaxed it. It started from the Crystallography Open Database's entry 1010036, which PET-MAD relaxed first."], "structure_relaxed_by_PET_MAD": {"cell_angstrom": [[-9.282, 5.359, 0.0], [-9.282, -5.359, 0.0], [0.0, 0.0, 28.697]], "elements": ["Co", "Co", "Co", "Si", "Si", "Si", "Si", "Si", "Si", "Si", "Si", "Si", "Co", "Co", "Co", "Co", "Co", "Co", "Co", "Co", "Co", "Si", "Si", "Si", "Co", "Co", "Co", "Si", "Si", "Si", "Si", "Si", "Si", "Si", "Si", "Si", "Co", "Co", "Co", "Co", "Co", "Co", "Co", "Co", "Co", "Si", "Si", "Si", "Co", "Co", "Co", "Si", "Si", "Si", "Si", "Si", "Si", "Si", "Si", "Si", "Co", "Co", "Co", "Co", "Co", "Co", "Co", "Co", "Co", "Si", "Si", "Si", "Co", "Co", "Co", "Si", "Si", "Si", "Si", "Si", "Si", "Si", "Si", "Si", "Co", "Co", "Co", "Co", "Co", "Co", "Co", "Co", "Co", "Si", "Si", "Si", "Rh", "Rh", "Rh", "Rh", "Rh", "Rh", "Rh", "Rh", "Rh", "Rh", "Rh", "Rh", "Rh", "Rh", "Rh", "Rh", "Rh", "Rh", "Rh", "Rh", "Rh", "Rh", "Rh", "Rh", "Rh", "Rh", "Rh", "Rh", "Rh", "Rh", "Rh", "Rh", "Rh", "Rh", "Rh", "Rh", "Rh", "Rh", "Rh", "Rh", "Rh", "Rh", "Rh", "Rh", "Rh", "Rh", "Rh", "Rh", "Rh", "Rh", "Rh", "Rh", "Rh", "Rh", "Rh", "Rh", "Rh", "Rh", "Rh", "Rh", "Rh", "Rh", "Rh", "Rh"], "positions_angstrom": [[-6.189, 3.572, 5.5], [-9.283, -1.788, 5.5], [-12.378, 3.572, 5.5], [-8.672, 0.265, 5.999], [-2.484, 0.265, 5.999], [-14.86, 0.265, 5.999], [-8.272, 3.075, 5.998], [-11.366, -2.284, 5.998], [-5.178, -2.284, 5.998], [-10.906, 2.016, 5.998], [-4.717, 2.016, 5.998], [-7.812, -3.343, 5.998], [-6.884, 1.392, 6.777], [-9.978, -3.967, 6.777], [-13.072, 1.392, 6.777], [-13.237, -1.299, 6.777], [-7.048, -1.299, 6.777], [-10.142, 4.06, 6.777], [-17.011, -0.096, 6.778], [-10.823, -0.096, 6.778], [-4.635, -0.096, 6.778], [-6.189, 3.572, 7.635], [-9.283, -1.787, 7.635], [-12.377, 3.572, 7.635], [-9.283, 1.786, 7.872], [-3.095, 1.786, 7.872], [-15.471, 1.786, 7.872], [-8.702, 3.917, 8.521], [-11.796, -1.442, 8.521], [-5.608, -1.442, 8.521], [-11.419, 1.223, 8.521], [-5.231, 1.223, 8.521], [-8.325, -4.136, 8.521], [-7.727, 0.217, 8.521], [-1.539, 0.217, 8.521], [-13.915, 0.217, 8.521], [-16.118, -0.372, 9.318], [-9.93, -0.372, 9.318], [-3.742, -0.372, 9.318], [-7.09, 2.304, 9.318], [-10.184, -3.055, 9.318], [-13.278, 2.304, 9.318], [-13.921, -1.934, 9.318], [-7.733, -1.934, 9.318], [-10.827, 3.426, 9.318], [-9.282, 1.786, 10.128], [-3.094, 1.786, 10.128], [-6.188, -3.573, 10.128], [-12.376, 0.0, 10.363], [-6.188, 0.0, 10.363], [0.0, 0.0, 10.363], [-5.604, 2.106, 11.074], [-8.705, -3.242, 11.079], [-11.798, 2.107, 11.08], [-14.499, -0.56, 11.081], [-8.302, -0.553, 11.081], [-2.116, -0.549, 11.076], [-7.746, 3.804, 11.08], [-10.844, -1.559, 11.075], [-4.644, -1.56, 11.08], [-9.948, 3.187, 11.826], [-13.045, -2.186, 11.857], [-6.848, -2.177, 11.846], [-10.164, 0.51, 11.826], [-3.963, 0.513, 11.856], [-16.352, 0.517, 11.845], [-7.734, 1.66, 11.825], [-10.84, -3.689, 11.855], [-13.931, 1.657, 11.845], [-12.402, -0.03, 12.656], [-6.151, -0.012, 12.656], [-9.294, -5.325, 12.655], [-15.478, -1.805, 12.847], [-9.293, -1.771, 12.846], [-3.077, -1.786, 12.846], [-8.708, 0.367, 13.654], [-2.489, 0.33, 13.687], [-14.902, 0.3, 13.678], [-8.34, 2.993, 13.652], [-11.418, -2.323, 13.69], [-5.188, -2.342, 13.679], [-10.799, 1.996, 13.655], [-4.656, 1.987, 13.69], [-7.759, -3.325, 13.675], [-6.844, 1.4, 14.29], [-9.91, -3.895, 14.358], [-13.028, 1.388, 14.289], [-13.334, -1.28, 14.362], [-7.068, -1.261, 14.292], [-10.169, 4.088, 14.291], [-17.035, -0.134, 14.289], [-10.833, -0.135, 14.29], [-4.603, -0.194, 14.359], [-15.725, -1.81, 15.108], [-9.176, -1.555, 15.109], [-2.947, -1.997, 15.106], [-23.897, -2.213, 16.124], [-21.783, -0.583, 16.772], [-19.37, 0.331, 16.57], [-26.358, -3.508, 16.118], [-21.672, -3.696, 16.711], [-19.404, -2.284, 16.635], [-17.119, -0.822, 16.711], [-24.001, -4.996, 16.126], [-19.264, -4.945, 16.636], [-17.026, -3.493, 16.638], [-14.357, -2.284, 16.77], [-21.544, -6.219, 16.569], [-26.186, -0.84, 16.712], [-24.06, 0.529, 16.573], [-21.658, 1.784, 15.535], [-28.834, -2.5, 16.773], [-25.525, -2.259, 18.784], [-23.251, -0.9, 18.837], [-20.844, 0.483, 18.882], [-27.821, -3.603, 18.838], [-23.236, -3.561, 18.782], [-20.916, -2.219, 18.844], [-18.586, -0.916, 18.858], [-25.508, -4.893, 18.784], [-20.86, -4.913, 18.861], [-18.568, -3.571, 18.849], [-16.223, -2.214, 18.842], [-23.197, -6.209, 18.836], [-27.847, -0.922, 18.843], [-25.542, 0.475, 18.86], [-23.204, 1.733, 18.884], [-30.222, -2.208, 18.883], [-27.077, -2.232, 21.01], [-24.757, -0.892, 21.01], [-22.436, 0.448, 21.01], [-20.116, 1.788, 21.01], [-24.757, -3.572, 21.01], [-22.436, -2.232, 21.01], [-20.116, -0.892, 21.01], [-17.795, 0.448, 21.01], [-22.436, -4.911, 21.01], [-20.116, -3.572, 21.01], [-17.795, -2.232, 21.01], [-15.475, -0.892, 21.01], [-20.116, -6.251, 21.01], [-17.795, -4.911, 21.01], [-15.475, -3.572, 21.01], [-13.154, -2.232, 21.01], [-23.983, -2.232, 23.198], [-21.663, -0.892, 23.198], [-19.342, 0.448, 23.198], [-26.304, -3.572, 23.198], [-21.663, -3.572, 23.198], [-19.342, -2.232, 23.198], [-17.022, -0.892, 23.198], [-23.983, -4.911, 23.198], [-19.342, -4.911, 23.198], [-17.022, -3.572, 23.198], [-14.701, -2.232, 23.198], [-21.663, -6.251, 23.198], [-26.304, -0.892, 23.198], [-23.983, 0.448, 23.198], [-21.663, 1.788, 23.198], [-28.624, -2.232, 23.198]]}, "structure_relaxed_by_DFT": {"cell_angstrom": [[-9.282, 5.359, 0.0], [-9.282, -5.359, 0.0], [0.0, 0.0, 28.697]], "elements": ["Co", "Co", "Co", "Si", "Si", "Si", "Si", "Si", "Si", "Si", "Si", "Si", "Co", "Co", "Co", "Co", "Co", "Co", "Co", "Co", "Co", "Si", "Si", "Si", "Co", "Co", "Co", "Si", "Si", "Si", "Si", "Si", "Si", "Si", "Si", "Si", "Co", "Co", "Co", "Co", "Co", "Co", "Co", "Co", "Co", "Si", "Si", "Si", "Co", "Co", "Co", "Si", "Si", "Si", "Si", "Si", "Si", "Si", "Si", "Si", "Co", "Co", "Co", "Co", "Co", "Co", "Co", "Co", "Co", "Si", "Si", "Si", "Co", "Co", "Co", "Si", "Si", "Si", "Si", "Si", "Si", "Si", "Si", "Si", "Co", "Co", "Co", "Co", "Co", "Co", "Co", "Co", "Co", "Si", "Si", "Si", "Rh", "Rh", "Rh", "Rh", "Rh", "Rh", "Rh", "Rh", "Rh", "Rh", "Rh", "Rh", "Rh", "Rh", "Rh", "Rh", "Rh", "Rh", "Rh", "Rh", "Rh", "Rh", "Rh", "Rh", "Rh", "Rh", "Rh", "Rh", "Rh", "Rh", "Rh", "Rh", "Rh", "Rh", "Rh", "Rh", "Rh", "Rh", "Rh", "Rh", "Rh", "Rh", "Rh", "Rh", "Rh", "Rh", "Rh", "Rh", "Rh", "Rh", "Rh", "Rh", "Rh", "Rh", "Rh", "Rh", "Rh", "Rh", "Rh", "Rh", "Rh", "Rh", "Rh", "Rh"], "positions_angstrom": [[-6.189, 3.572, 5.5], [-9.283, -1.788, 5.5], [-12.378, 3.572, 5.5], [-8.672, 0.265, 5.999], [-2.484, 0.265, 5.999], [-14.86, 0.265, 5.999], [-8.272, 3.075, 5.998], [-11.366, -2.284, 5.998], [-5.178, -2.284, 5.998], [-10.906, 2.016, 5.998], [-4.717, 2.016, 5.998], [-7.812, -3.343, 5.998], [-6.884, 1.392, 6.777], [-9.978, -3.967, 6.777], [-13.072, 1.392, 6.777], [-13.237, -1.299, 6.777], [-7.048, -1.299, 6.777], [-10.142, 4.06, 6.777], [-17.011, -0.096, 6.778], [-10.823, -0.096, 6.778], [-4.635, -0.096, 6.778], [-6.189, 3.572, 7.635], [-9.283, -1.787, 7.635], [-12.377, 3.572, 7.635], [-9.283, 1.786, 7.872], [-3.095, 1.786, 7.872], [-15.471, 1.786, 7.872], [-8.702, 3.917, 8.521], [-11.796, -1.442, 8.521], [-5.608, -1.442, 8.521], [-11.419, 1.223, 8.521], [-5.231, 1.223, 8.521], [-8.325, -4.136, 8.521], [-7.727, 0.217, 8.521], [-1.539, 0.217, 8.521], [-13.915, 0.217, 8.521], [-16.118, -0.372, 9.318], [-9.93, -0.372, 9.318], [-3.742, -0.372, 9.318], [-7.09, 2.304, 9.318], [-10.184, -3.055, 9.318], [-13.278, 2.304, 9.318], [-13.921, -1.934, 9.318], [-7.733, -1.934, 9.318], [-10.827, 3.426, 9.318], [-9.282, 1.786, 10.128], [-3.094, 1.786, 10.128], [-6.188, -3.573, 10.128], [-12.376, 0.0, 10.363], [-6.188, 0.0, 10.363], [0.0, 0.0, 10.363], [-5.598, 2.101, 11.067], [-8.7, -3.246, 11.072], [-11.798, 2.104, 11.071], [-14.498, -0.552, 11.072], [-8.3, -0.55, 11.071], [-2.116, -0.54, 11.067], [-7.75, 3.806, 11.071], [-10.852, -1.562, 11.067], [-4.65, -1.561, 11.072], [-9.941, 3.195, 11.83], [-13.041, -2.179, 11.863], [-6.84, -2.172, 11.853], [-10.173, 0.512, 11.83], [-3.969, 0.515, 11.863], [-16.358, 0.521, 11.852], [-7.733, 1.652, 11.83], [-10.838, -3.695, 11.863], [-13.932, 1.65, 11.852], [-12.396, -0.028, 12.645], [-6.155, -0.003, 12.646], [-9.297, -5.328, 12.646], [-15.481, -1.801, 12.832], [-9.291, -1.771, 12.831], [-3.078, -1.788, 12.832], [-8.696, 0.35, 13.615], [-2.484, 0.323, 13.669], [-14.9, 0.277, 13.659], [-8.333, 3.012, 13.614], [-11.415, -2.312, 13.668], [-5.169, -2.324, 13.659], [-10.82, 1.997, 13.616], [-4.668, 1.99, 13.669], [-7.782, -3.313, 13.659], [-6.858, 1.397, 14.303], [-9.918, -3.894, 14.37], [-13.047, 1.377, 14.288], [-13.328, -1.282, 14.37], [-7.047, -1.268, 14.289], [-10.158, 4.081, 14.303], [-17.038, -0.109, 14.288], [-10.832, -0.118, 14.303], [-4.603, -0.183, 14.371], [-15.725, -1.811, 15.076], [-9.178, -1.557, 15.075], [-2.948, -1.993, 15.076], [-23.918, -2.202, 16.122], [-21.777, -0.586, 16.728], [-19.368, 0.338, 16.538], [-26.36, -3.534, 16.12], [-21.672, -3.679, 16.659], [-19.376, -2.271, 16.619], [-17.107, -0.831, 16.659], [-23.985, -4.983, 16.121], [-19.291, -4.924, 16.619], [-17.036, -3.523, 16.618], [-14.376, -2.287, 16.728], [-21.554, -6.222, 16.539], [-26.206, -0.849, 16.659], [-24.063, 0.524, 16.538], [-21.66, 1.787, 15.511], [-28.83, -2.485, 16.728], [-25.528, -2.254, 18.745], [-23.241, -0.905, 18.798], [-20.849, 0.474, 18.842], [-27.823, -3.595, 18.798], [-23.227, -3.563, 18.745], [-20.914, -2.218, 18.802], [-18.584, -0.919, 18.802], [-25.511, -4.901, 18.746], [-20.857, -4.914, 18.802], [-18.567, -3.573, 18.814], [-16.221, -2.218, 18.801], [-23.202, -6.218, 18.797], [-27.849, -0.923, 18.802], [-25.543, 0.474, 18.803], [-23.204, 1.738, 18.842], [-30.214, -2.213, 18.843], [-27.076, -2.233, 20.955], [-24.755, -0.893, 20.955], [-22.435, 0.447, 20.955], [-20.114, 1.786, 20.955], [-24.755, -3.573, 20.955], [-22.435, -2.233, 20.955], [-20.114, -0.893, 20.955], [-17.794, 0.447, 20.955], [-22.435, -4.912, 20.955], [-20.114, -3.573, 20.955], [-17.794, -2.233, 20.955], [-15.473, -0.893, 20.955], [-20.114, -6.252, 20.955], [-17.794, -4.912, 20.955], [-15.473, -3.573, 20.955], [-13.152, -2.233, 20.955], [-23.982, -2.233, 23.142], [-21.661, -0.893, 23.142], [-19.34, 0.447, 23.142], [-26.302, -3.573, 23.142], [-21.661, -3.573, 23.142], [-19.34, -2.233, 23.142], [-17.02, -0.893, 23.142], [-23.982, -4.912, 23.142], [-19.34, -4.912, 23.142], [-17.02, -3.573, 23.142], [-14.699, -2.233, 23.142], [-21.661, -6.252, 23.142], [-26.302, -0.893, 23.142], [-23.982, 0.447, 23.142], [-21.661, 1.786, 23.142], [-28.623, -2.233, 23.142]]}, "notes_on_the_results": {"warnings": ["The first layer has been pulled out of shape. For 1 of its 16 Rh, the nearest atom of the film's other layers is 3.67 Å away, against 2.68 Å as it was laid. Parting the film just behind that layer wasn't calculated.", "By PET-MAD's energies of known phases, these two would react, by 0.19 eV an atom. This is their contact before any new phase has grown."]}, "run_times": ["search of a film's placings with PET-MAD (160 atoms): 119 s on 16 vCPUs (Intel Xeon).", "r²SCAN+rVV10 relaxation of a slab, 5 runs (64 to 160 atoms): 65 to 1,775 s each on 16 vCPUs (Intel Xeon)."]}